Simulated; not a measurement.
{"formula": "Hf2AuAl3", "space_group": "Fmmm", "property": "optical response and colour of a metal", "method": {"name": "r²SCAN", "program": "dft", "known_error": "In our tests on 21 metals, its reflectance near 633 nm missed the measured one by 4 percentage points in the median, but by 19 to 28 in copper, TiN and AuAl₂, and in an earlier test by 38 in VN."}, "notes": ["The spectrum is that of independent particles, without local fields or spin–orbit coupling. The free electrons' damping isn't calculated, but taken as 0.1 eV. The transitions between bands are smeared by 0.1 eV, and their lifetimes, which would smooth peaks and dips, are left out.", "A reflectance is a flat surface's at normal incidence, and the colour is that of its mirror reflection in daylight. They and ε are means over polarisations. The film is free-standing and has that mean ε, and the sunlight is AM1.5G. The sphere is far smaller than the wavelength, and a value for a range is a mean over photon energy.", "The lowest plasmon is taken as the first energy at which ε₁ rises through zero with an ε₂ under 2, or under 5 if that zero is sharp. The strongest peak of energy loss can lie far higher. Over 8 eV ε₁ often grazes zero, so the plasmon can be many eV wide, and another zero could have counted. Its energy hasn't been tested against measurement."], "structure": {"cell": {"a": 6.182, "b": 8.885, "c": 15.466}, "sites": [["Hf", "8f", 0.25, 0.25, 0.25], ["Hf", "8g", 0.2461, 0, 0], ["Au", "8i", 0, 0, 0.3332], ["Al", "8i", 0, 0, 0.1677], ["Al", "16m", 0, 0.2473, 0.4163]], "relaxed_in": "r²SCAN", "starting_structure": "a calculated one from the Alexandria database"}, "values": {"unscreened_plasma_energy_of_free_electrons_eV": 2.67, "least_unscreened_plasma_energy_over_polarisations_eV": 2.19, "polarisation_of_plasmon_and_onset": "along a", "lowest_plasmon_eV": 15.34, "interband_onset_eV": null, "reflectance_percent": {"450 nm": 50, "550 nm": 50, "633 nm": 51, "650 nm": 51}, "permittivity_at_633_nm": {"ε1": 5.9, "ε2": 21}, "interband_ε2": {"0.5 eV": 59, "0.75 eV": 48, "1 eV": 39, "1.25 eV": 27, "1.5 eV": 24, "2 eV": 21, "3 eV": 18, "5 eV": 11}, "colour_CIELAB": {"L*": 76, "a*": 1, "b*": 0, "C*": 1}, "sunlight_absorbed_by_an_opaque_piece_percent": 45, "daylight_through_a_10_nm_film_percent": 22, "width_of_hyperbolic_range_eV": 0.0, "absorption_of_a_small_sphere_in_water_um2_per_um3": {"400 to 700 nm": 12, "700 to 1350 nm": 4.8}, "mean_interband_ε2_from_800_to_2500_nm": 38}, "ground_state": {"method": "r²SCAN", "program": "dft", "energy_above_hull_meV_per_atom": 71, "magnetic_order": "none"}, "notes_on_the_results": {"notes": ["The free electrons' plasma energy is 2.67 eV (3.3 along a, 2.3 along b and 2.2 along c). The plasmon is given for light polarised along a, where the crystal conducts best. That polarisation's ε₁ first rises through zero at 0.34 eV, but with an ε₂ of 107 that is too damped to count as a plasmon. The lowest zero that is sharp, or has little loss, is the plasmon at 15.34 eV.", "For light polarised along a, the ε₂ of the transitions between bands is already over 1 at 0.3 eV, the lowest energy that is looked at, so no onset is given. A clear window, in which it stays under 1 just above the plasmon, is looked for only where the plasmon lies under 5 eV.", "At 633 nm, depending on the polarisation, it reflects 54% along a, 50% along b and 50% along c, a contrast of 4 points.", "The absorption of a small sphere of it in water has no strong, clear peak between 0.5 and 5 eV, but rises to 47 μm² per μm³ by 5 eV. The sphere's plasmon needs ε₁ near −3.5 and a small ε₂.", "From 0.56 eV to 1.83 eV, ε₁ is negative for one polarisation and positive for another, and that is the widest of several such stretches. But to count as hyperbolic it has to be larger in size than ε₂ in both, and no such range is 0.05 eV wide. Within that stretch it comes nearest at 1.22 eV, where ε is −9.0 + 30i along a, 7.4 + 26i along b and 7.8 + 28i along c.", "The remaining notes are on the crystal's structure and ground state.", "The crystal lies 71 meV per atom above another structure of this formula, one from the Materials Project in space group R-3m."]}, "run_times": {"this_property": ["r²SCAN single point with independent-particle optics (12 atoms, 300 k-points, 150-point k-mesh for the optics, 164 bands, k·p interpolation between the k-points): 3.3 min on 4 vCPUs (Intel Xeon)."]}}